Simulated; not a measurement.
{"formula": "YCuSb2", "space_group": "P4/nmm", "property": "electric field gradients and quadrupole couplings", "method": {"name": "r²SCAN", "program": "dft", "known_error": "In our tests on 74 crystals, 83 quadrupole couplings of various elements lay typically 10% from the measured ones, and within 25% four times in five, though small ones can be far off."}, "notes": ["The gradients are for atoms at rest. Vzz is the tensor's principal value of largest size. A coupling is the size of eQVzz/h, for the isotope's tabulated quadrupole moment Q (Stone, IAEA, INDC(NDS)-0833, 2021). A site's number counts its element's sites in the structure's order.", "Spin–orbit coupling is left out, which can move the gradients at and beside Sb. In our tests it moved some heavy elements' by next to nothing, and Bi's in Bi₂Se₃ by over half."], "caution": "Some of these results are doubtful; see the notes after them.", "values": {"sites": {"Y": {"Vzz_1e21_V_per_m2": 0.87, "asymmetry": 0.0}, "Cu": {"Vzz_1e21_V_per_m2": 0.12, "asymmetry": 0.0, "Vzz_axis": "along c", "isotope": "63Cu", "quadrupole_coupling_size_MHz": 0.614, "highest_NQR_line_MHz": 0.307}, "Sb1": {"Vzz_1e21_V_per_m2": -34.1, "asymmetry": 0.0, "isotope": "121Sb", "quadrupole_coupling_size_MHz": 448, "highest_NQR_line_MHz": 134}, "Sb2": {"Vzz_1e21_V_per_m2": 4.35, "asymmetry": 0.0, "isotope": "121Sb", "quadrupole_coupling_size_MHz": 57.1, "highest_NQR_line_MHz": 17.1}}}, "structure": {"origin_choice": 2, "cell": {"a": 4.256, "c": 10.101}, "sites": [["Y", "2c", 0.25, 0.25, 0.2522], ["Cu", "2a", 0.75, 0.25, 0], ["Sb", "2b", 0.75, 0.25, 0.5], ["Sb", "2c", 0.25, 0.25, 0.8426]], "relaxed_in": "r²SCAN", "starting_structure": "a calculated one from the Materials Project"}, "ground_state": {"method": "r²SCAN", "program": "dft", "energy_above_hull_meV_per_atom": 0, "magnetic_order": "none"}, "notes_on_the_results": {"notes": ["At Cu, a coarser mesh of k-points changes the gradient by 10%.", "By Löwdin's projections, Cu's d orbitals hold 9.78 electrons, and dxy + dx²−y² − (dxz + dyz)/2 − dz² is +0.02, with z along the axis of Vzz. These counts move charge from anions to cations, so they compare only between sites with like neighbours, and to about 0.03 electron. A positive imbalance makes Vzz more positive, but uneven p orbitals, which aren't counted, often outweigh it.", "At Y, Sb1 and Sb2, a coarser mesh of k-points may change the gradient by up to a quarter, or by 0.04 × 10²¹ V/m² where it is small."]}, "run_times": {"this_property": ["r²SCAN single point with electric field gradients (8 atoms, 2,250 k-points): 10 s on 16 vCPUs (AMD EPYC).", "r²SCAN single point with electric field gradients (8 atoms, 1,024 k-points): 15 s on 4 vCPUs (AMD EPYC).", "r²SCAN single point (8 atoms, 486 k-points): 12 s on 4 vCPUs (AMD EPYC).", "Together these used 4.5 vCPU-minutes."]}}